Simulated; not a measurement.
{"formula": "ZrZn2Al", "space_group": "P4/mmm", "property": "relaxed structure and formation energy", "method": {"name": "r²SCAN", "program": "dft", "known_error": "On alloys and other crystals with few anions or none in our tests, it missed measured formation enthalpies by 0.05 eV per atom and volumes by 1.5% on average. Its competing phases and elements may have used any of our builds. Put on one zero, their energies agreed within 0.13 meV per atom in nine of ten, but about one magnetic run in fifty ended in another state."}, "notes": ["A learned potential took the relaxation's first steps, and DFT finished it. No distortion of lower symmetry was looked for, except any that an order of spins or orbitals brings, so the crystal may be unstable against one.", "The hull is built from a list of measured and predicted phases of these elements, in the same method. Most of those were relaxed by a learned potential and then loosely by DFT, which in a few left the potential's cell as it was.", "In our tests the cohesive energies of 22 transition metals missed by 0.4 eV per atom on average, and a compound carries its elements' errors in proportion.", "The states at the Fermi level are averaged over about 0.1 eV.", "The formation energy is relative to ω-Zr (lower in r²SCAN than its usual form), hcp Zn and fcc Al.", "Our list of phases has no other structure of this formula, so none was compared."], "structure": {"cell": {"a": 4.024, "c": 4.08}, "sites": [["Zr", "1a", 0, 0, 0], ["Zn", "2e", 0, 0.5, 0.5], ["Al", "1c", 0.5, 0.5, 0]], "relaxed_in": "r²SCAN", "before_relaxation": {"source": "a calculated one, made by putting other elements into a structure from the Materials Project or the Crystallography Open Database and relaxing it with the learned potential PET-OMat", "space_group": "P4/mmm", "cell": {"a": 4.058, "c": 4.115}, "sites": [["Zr", "1a", 0, 0, 0], ["Zn", "2e", 0, 0.5, 0.5], ["Al", "1c", 0.5, 0.5, 0]]}}, "values": {"formation_energy_eV_per_atom": -0.435, "energy_above_hull_meV_per_atom": 0, "cohesive_energy_eV_per_atom": 3.49, "band_gap_eV": 0.0, "states_at_fermi_level_per_eV_per_atom": 0.3, "unenhanced_sommerfeld_coefficient_mJ_per_K2_per_mol_of_atoms": 0.71, "density_g_per_cm3": 6.26, "volume_Å3_per_atom": 16.52, "magnetic_order": "none", "dimensions_of_bonding": 3, "is_polar": false, "nearest_neighbours_Å": {"Zn–Zn": 2.85, "Zr–Al": 2.85}, "neighbours": {"Zr": "4 Al at 2.85 Å and 8 Zn at 2.87 Å [cuboctahedron]", "Zn": "4 Zn at 2.85 Å, 4 Zr at 2.87 Å and 4 Al at 2.87 Å [cuboctahedron]", "Al": "4 Zr at 2.85 Å and 8 Zn at 2.87 Å [cuboctahedron]"}, "lowest_mixture_of_other_formulas": [{"formula": "Zr2Zn3Al3", "space_group": "Im-3m", "share_of_atoms": 0.667, "formation_energy_eV_per_atom": -0.49, "structure_is_from": "our own calculations"}, {"formula": "ZrZn3", "space_group": "P6_3/mmc", "share_of_atoms": 0.333, "formation_energy_eV_per_atom": -0.322, "structure_is_from": "the Materials Project"}], "energy_above_that_mixture_meV_per_atom": -1}, "notes_on_the_results": {"notes": ["The relaxed crystal is itself among the listed phases, one from Alexandria.", "No lower state came from starting with parallel or opposed spins."]}, "run_times": {"relaxation_and_ground_state": ["The learned potential PET-MAD, first guess at the structure, which DFT may not use (4 atoms): 12 s on 4 vCPUs (AMD EPYC).", "r²SCAN single point, 9 runs: from 3 s (4 atoms, 432 k-points, light settings) to 10 s (8 atoms, 216 k-points, spin-polarised, light settings) on 4 vCPUs (AMD EPYC), summing to 52 s.", "r²SCAN relaxation (4 atoms, 588 k-points, 4 steps): 6 s on 4 vCPUs (AMD EPYC).", "r²SCAN relaxation (4 atoms, 3,136 k-points, 5 steps): 8 s on 16 vCPUs (AMD EPYC).", "r²SCAN single point with band energies (4 atoms, 640 k-points, bands at 292 k-points): 7 s on 4 vCPUs (AMD EPYC).", "Together these used 7.3 vCPU-minutes."]}}